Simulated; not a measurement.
{"formula": "Cs3Na2TiP3", "space_group": "Cmce", "property": "relaxed structure and formation energy", "method": {"name": "r²SCAN+rVV10", "program": "dft"}, "notes": ["A learned potential took the relaxation's first steps, and DFT finished it. No distortion of lower symmetry was looked for, except any that an order of spins or orbitals brings, so the crystal may be unstable against one.", "The hull is built from a list of measured and predicted phases of these elements, in the same method. Most of those were relaxed by a learned potential and then loosely by DFT, which in a few left the potential's cell as it was.", "In our tests the cohesive energies of 22 transition metals missed by 0.4 eV per atom on average, and a compound carries its elements' errors in proportion.", "A label such as Cs1 counts that element's sites, in the structure's order.", "Our list of phases has no other structure of this formula, so none was compared.", "The gap in r²SCAN+rVV10 is typically 20 to 30% too narrow, by our tests."], "structure": {"cell": {"a": 19.983, "b": 6.76, "c": 15.952}, "sites": [["Cs", "8f", 0, 0.2051, 0.187], ["Cs", "16g", 0.1686, 0.2182, 0.8228], ["Na", "8d", 0.0787, 0, 0], ["Na", "8d", 0.2446, 0, 0], ["Ti", "8d", 0.4158, 0, 0], ["P", "8f", 0, 0.1888, 0.4208], ["P", "16g", 0.1529, 0.207, 0.5868]], "relaxed_in": "r²SCAN+rVV10", "before_relaxation": {"source": "a guess, made by putting other elements into another crystal's structure, and relaxing or resizing it with learned potentials", "space_group": "Cmce", "cell": {"a": 20.108, "b": 6.809, "c": 16.17}, "sites": [["Cs", "8f", 0, 0.2075, 0.1853], ["Cs", "16g", 0.1685, 0.215, 0.8248], ["Na", "8d", 0.0791, 0, 0], ["Na", "8d", 0.2451, 0, 0], ["Ti", "8d", 0.416, 0, 0], ["P", "8f", 0, 0.1868, 0.423], ["P", "16g", 0.1524, 0.2058, 0.5859]]}}, "values": {"formation_energy_eV_per_atom": -0.731, "energy_above_hull_meV_per_atom": 0, "cohesive_energy_eV_per_atom": 2.97, "band_gap_eV": 1.18, "gap_is_direct": true, "least_direct_gap_eV": 1.18, "density_g_per_cm3": 3.61, "volume_Å3_per_atom": 29.93, "magnetic_order": "none", "dimensions_of_bonding": 3, "is_polar": false, "nearest_neighbours_Å": {"Ti–P": 2.4, "Na–P": 2.84, "Cs–P": 3.5, "Cs–Na": 3.53}, "neighbours": {"Cs1": "6 P at 3.50 to 4.31 Å, 2 Na at 3.65 Å, 6 Cs (2 at 3.93, 2 at 4.04 and 2 at 4.42 Å) and 2 Ti at 3.96 Å", "Cs2": "3 Na (1 at 3.53, 1 at 3.66 and 1 at 3.82 Å), 6 P at 3.62 to 4.25 Å, 1 Ti at 3.80 Å and 5 Cs at 4.00 to 4.42 Å", "Na1": "4 P (2 at 2.84 and 2 at 2.91 Å), 2 Na at 3.14 and 3.32 Å, 2 Ti at 3.38 Å and 4 Cs (2 at 3.65 and 2 at 3.66 Å)", "Na2": "4 P (2 at 2.84 and 2 at 3.03 Å), 3 Na (1 at 3.32 and 2 at 3.39 Å), 1 Ti at 3.42 Å and 4 Cs (2 at 3.53 and 2 at 3.82 Å)", "Ti": "4 P (2 at 2.40 and 2 at 2.46 Å), 1 Ti at 3.37 Å, 3 Na (2 at 3.38 and 1 at 3.42 Å) and 2 Cs at 3.80 Å [TiP₄ tetrahedron, angles 94 to 113°]", "P1": "2 Ti at 2.46 Å (86° apart), 2 Na at 2.91 Å and 5 Cs at 3.69 to 3.89 Å", "P2": "1 Ti at 2.40 Å, 3 Na (2 at 2.84 and 1 at 3.03 Å) and 5 Cs at 3.50 to 3.85 Å"}, "lowest_mixture_of_other_formulas": [{"formula": "Cs2TiP2", "space_group": "Ibam", "share_of_atoms": 0.556, "formation_energy_eV_per_atom": -0.836, "structure_is_from": "Alexandria"}, {"formula": "Na3P", "space_group": "P6_3/mmc", "share_of_atoms": 0.296, "formation_energy_eV_per_atom": -0.464, "structure_is_from": "the Materials Project"}, {"formula": "Cs3P", "space_group": "P6_3cm", "share_of_atoms": 0.148, "formation_energy_eV_per_atom": -0.35, "structure_is_by_analogy": true}], "energy_above_that_mixture_meV_per_atom": -77}, "notes_on_the_results": {"notes": ["Through its 4 P, Na1 shares edges with 2 Na and 2 Ti, and corners with 2 Na (Na–P–Na 119°) and 2 Ti. Through its 4 P, Na2 shares edges with 3 Na and 1 Ti, and corners with 2 Na (Na–P–Na 119°) and 2 Ti. Through its 4 P, Ti shares edges with 3 Na and 1 Ti, and corners with 4 Na. That count leaves out Cs.", "The formation energy is relative to bcc Cs, bcc Na, ω-Ti (lower in r²SCAN+rVV10 than its usual form) and black P (measured enthalpies usually start from red P or else from white P, which lies higher).", "The relaxed crystal is itself among the listed phases, one built by analogy with a form of Cs₃Na₂SnP₃.", "No moments survive from a start with parallel spins.", "The band gap is direct, at Γ."], "on_the_method": {"known_error": "On compounds with a large volume per atom in our tests, it missed measured formation enthalpies by 0.06 eV per atom and volumes by 1.7% on average. Its competing phases and elements may have used any of our builds. Put on one zero, their energies agreed within 0.13 meV per atom in nine of ten, but about one magnetic run in fifty ended in another state."}}, "run_times": {"relaxation_and_ground_state": ["The learned potential PET-MAD, first guess at the structure, which DFT may not use (36 atoms): 18 s on 4 vCPUs (AMD EPYC).", "r²SCAN+rVV10 single point, 2 runs (36 atoms): 17 s (12 k-points, spin-polarised) and 19 s (48 k-points) on 16 vCPUs (Intel Xeon).", "r²SCAN+rVV10 relaxation (36 atoms, 12 k-points, 6 steps): 24 s on 16 vCPUs (Intel Xeon).", "r²SCAN+rVV10 single point with band energies, 2 runs (36 atoms, 12 k-points): 22 s (bands at 13 k-points) and 39 s (bands at 45 k-points) on 16 vCPUs (Intel Xeon).", "Together these used 33 vCPU-minutes."]}}